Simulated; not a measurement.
{"formula": "Nb3Rh3Ir2", "space_group": "Pmmm", "property": "Mössbauer parameters", "of": {"nucleus": "193Ir"}, "method": {"name": "r²SCAN", "program": "dft", "known_error": "These runs use's own PAW data, which differ from the ground state's."}, "notes": ["Spin–orbit coupling is left out, which can move the gradients at and beside Ir. In our tests it moved some heavy elements' by next to nothing, and Bi's in Bi₂Se₃ by over half."], "structure": {"cell": {"a": 3.864, "b": 3.903, "c": 8.064}, "sites": [["Nb", "1a", 0, 0, 0], ["Nb", "2r", 0, 0.5, 0.2642], ["Rh", "1c", 0, 0, 0.5], ["Rh", "1f", 0.5, 0.5, 0], ["Rh", "1h", 0.5, 0.5, 0.5], ["Ir", "2s", 0.5, 0, 0.2548]], "relaxed_in": "r²SCAN", "starting_structure": "a calculated one from the Alexandria database"}, "values": {"sites": {"Ir": {"isomer_shift_mm_per_s": 1.16, "quadrupole_splitting_mm_per_s": -0.55, "Vzz_1e21_V_per_m2": -3.39, "asymmetry": 0.62, "Vzz_axis": "along c"}}}, "ground_state": {"method": "r²SCAN", "program": "dft", "energy_above_hull_meV_per_atom": 28, "magnetic_order": "none"}, "notes_on_the_results": {"notes": ["The parameters are for atoms at rest. Velocities are for the γ ray of 73 keV. The splitting has the sign of eQVzz, for the ground level's tabulated quadrupole moment Q of +751 mb (Stone, IAEA, INDC(NDS)-0833, 2021).", "At Ir, a coarser mesh of k-points changes the quadrupole splitting by 0.03 mm/s.", "By Löwdin's projections in the DFT code, Ir's d orbitals hold 7.91 electrons, and dxy + dx²−y² − (dxz + dyz)/2 − dz² is +0.03, with z along the axis of Vzz. These counts move charge from anions to cations, so they compare only between sites with like neighbours, and to about 0.03 electron. A positive imbalance makes Vzz more positive, but uneven p orbitals, which aren't counted, often outweigh it.", "The isomer shift is against Ir metal, from the density at the nucleus by a straight line that is fitted to the measured shifts of 7 sites. So few sites make the known error itself unsure, and five of them are complex ions, which we calculated in salts of our own choice."]}, "run_times": {"this_property": ["r²SCAN single point with electric field gradients (8 atoms, 3,150 k-points): 3.5 min on 4 vCPUs (Intel Xeon).", "r²SCAN single point with electric field gradients on a coarser k-mesh as a check (8 atoms, 1,568 k-points): 43 s on 4 vCPUs (Intel Xeon).", "r²SCAN single point (8 atoms, 726 k-points): 47 s on 4 vCPUs (AMD EPYC).", "Together these used 20 vCPU-minutes."]}}